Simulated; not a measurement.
{"formula": "Mg2Sn", "space_group": "Fm-3m", "property": "point defect", "of": {"defect": "interstitial Sn"}, "method": {"name": "r²SCAN supercell at one k-point, searched from several starting structures in PBEsol, corrected for its size, and set against HSE06's band edges", "program": "VASP 6.6.1, with our DFT code for the band edges and the permittivity, and pydefect 0.10.1 for the correction"}, "notes": ["Aligned by the mean electrostatic potential, HSE06's valence-band top lies 0.12 eV below r²SCAN's, and its conduction-band bottom 0.10 eV below r²SCAN's, whose gap is 0.17 eV with the supercell's settings. Unless it is said below, a deep level stays put while those edges move, so its depth changes by that edge's shift.", "Only the nearest neighbours are listed, so longer bonds may be left out.", "The values leave out spin–orbit coupling.", "The remaining notes are on the crystal's structure and ground state.", "With spin–orbit coupling a gap in r²SCAN is usually too narrow, so it needn't be nearer the real one than the gap without."], "caution": "Some of these results are doubtful; see the notes after them.", "values": {"host_band_gap_eV": 0.2, "stable_charges": [2, 1, 0], "further_charges_may_be_stable": true, "transition_levels": [{"charges": "+2/+1", "above_valence_band_eV": 0.17, "below_conduction_band_eV": 0.03, "kind": "shallow donor"}, {"charges": "+1/0", "above_valence_band_eV": 0.19, "below_conduction_band_eV": 0.01, "kind": "shallow donor"}], "formation_energy_with_fermi_level_at_valence_band_top_eV": {"+2": 1.57, "+1": 1.74, "0": 1.93}, "formation_energy_with_fermi_level_in_mid_gap_eV": 1.77, "growth_for_these_energies": {"favours_the_defect": "most", "chemical_potentials_from_elements_at_0_K_eV": {"Sn": 0.0}, "in_equilibrium_with": ["elemental Sn"]}, "opposite_growth": {"chemical_potentials_from_elements_at_0_K_eV": {"Sn": -0.78}, "in_equilibrium_with": ["elemental Mg"], "adds_to_formation_energy_eV": 0.78}}, "structure": {"cell": {"a": 6.76}, "sites": [["Mg", "8c", 0.25, 0.25, 0.25], ["Sn", "4a", 0, 0, 0]], "relaxed_in": "r²SCAN", "starting_structure": "a measured one from the Crystallography Open Database"}, "ground_state": {"method": "r²SCAN", "program": "our DFT code", "energy_above_hull_meV_per_atom": 0, "magnetic_order": "none"}, "notes_on_the_results": {"notes": ["Charges from +4 to 0 were calculated, in a supercell of 48 atoms whose images lie 11.7 Å apart. There, at one mean-value k-point, away from Γ, VASP relaxed 15 defect structures with PBEsol, and then, with r²SCAN, the best at each charge that the defect held. A relaxation stops, often at its first step in the second functional, once it is predicted to gain under 4 meV more in the first or 8 meV in the second, and that gain is counted. One that runs out of steps may have up to 50 meV left. The size correction (after Kumagai and Oba) uses a static permittivity of 22.", "The level (+2/+1) is shallow: no deeper state of its electron was found by a search that began in PBEsol, and a hydrogen-like model with a calculated band mass of 0.24 free-electron masses binds it by roughly 0.027 eV. The level (+1/0) is shallow: no deeper state of its electron was found by a search that began in PBEsol, and a hydrogen-like model with a calculated band mass of 0.24 free-electron masses binds it by under 0.01 eV.", "At a charge of +2, it has 8 Mg at 3.05 Å and 6 Sn at 3.36 to 3.42 Å.", "No run was made at a negative charge, since the search stops where PBEsol shows no level of the defect's own for more electrons, so such a state isn't ruled out.", "The remaining notes are on the crystal's structure and ground state.", "In r²SCAN, a gap as narrow as this crystal's is often half the real one, or less."], "on_the_method": {"known_error": "This sort of defect wasn't checked systematically, but donors' levels deeper than 0.1 eV were 0.4 eV from measured ones on average, and anion vacancies' 0.6 eV; formation energies were 0.5 eV off for Schottky and Frenkel pairs, nearly all in halides, and a like calculation of neutral oxygen vacancies was 0.8 eV off."}}, "run_times": {"this_property": ["Our DFT code, r²SCAN single point (3 atoms, 5×5×5 k-mesh): 3 s on 4 vCPUs (Intel Xeon 6975P-C).", "Our DFT code, HSE06 single point with band energies (3 atoms, 6×6×6 k-mesh, bands at 2 k-points): 15 s on 16 vCPUs (Intel Xeon).", "Our DFT code, r²SCAN single point with band energies (3 atoms, 6×6×6 k-mesh, bands at 4 k-points): 3 s on 4 vCPUs (AMD EPYC).", "Our DFT code, r²SCAN DFPT Γ-point phonons, permittivity and Born charges with their ground state (3 atoms, 6×6×6 k-mesh, 9×9×9 k-mesh for the density and further k-points of its own for the field's response): 38 s on 4 vCPUs (AMD EPYC).", "pydefect, finite-size charge corrections, 12 runs: 2 to 3 s each on 4 vCPUs (AMD EPYC), summing to 28 s.", "Its runs, timed or not, include those on the perfect crystal, and any on an element, but not those behind its hull of competing phases."]}}